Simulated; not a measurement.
{"formula": "Rb2K4Co2O5", "space_group": "P4_2/mnm", "property": "altermagnetism and spin splitting", "method": {"name": "r²SCAN+U (U = 2.3 eV on Co)", "program": "dft", "known_error": "Its classing of a given order agreed with a second analysis for all 137 antiferromagnets in our tests, so it is as sure as the calculated order and structure."}, "notes": ["The remaining notes are on the crystal's structure and ground state.", "In our tests on oxides, the gap in r²SCAN with a U missed measured ones by 0.5 eV on average, and was about as often too wide as too narrow.", "r²SCAN+U can choose the wrong magnetic order, or give one to a crystal that really has none."], "values": {"is_altermagnet": false, "largest_spin_moment_within_a_sphere_μB": 2.34, "best_other_order_less_best_altermagnet_meV_per_magnetic_atom": -52}, "structure": {"cell": {"a": 6.684, "c": 11.768}, "sites": [["Rb", "4f", 0.3147, 0.3147, 0], ["K", "4d", 0, 0.5, 0.25], ["K", "4e", 0, 0, 0.221], ["Co", "4g", 0.2043, 0.7957, 0], ["O", "2a", 0, 0, 0], ["O", "8j", 0.2167, 0.2167, 0.3589]], "relaxed_in": "r²SCAN+U (U = 2.3 eV on Co)", "starting_structure": "a calculated one from the Materials Project"}, "ground_state": {"method": "r²SCAN+U", "program": "dft", "energy_above_hull_meV_per_atom": 0, "magnetic_order": "antiferromagnetic"}, "notes_on_the_results": {"notes": ["In the calculated order, spins are opposed in all of the Co–Co pairs at 3.86 Å and in all at 4.80 Å. The real crystal's pattern can be another.", "It isn't an altermagnet, since an inversion takes one spin's atoms to the other's, which makes the two spins' bands the same at every k-point. Of the orders that were searched, the best altermagnet lies 52 meV per Co higher. That compares the best order of each sort on the structure and k-points of the search's rougher runs, and so leaves out what each gains by relaxing."]}}